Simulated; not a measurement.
{"formula": "Rb8O5", "space_group": "C2/m", "property": "orbital make-up of the electronic states", "method": {"name": "r²SCAN+rVV10, with Löwdin's projections of the states", "program": "our DFT code", "known_error": "In our tests on 61 crystals, our DFT code and VASP agreed within 0.05 eV on a centre and 1 point on a share nine times in ten, but another choice of orbitals often changes a share by 10 to 60% of itself, and typically moves a centre by 0.1 eV, or by 0.3 for an early metal's d and 0.7 for a metal's p."}, "notes": ["Our DFT code projects the states on free atoms' orbitals, made orthogonal by Löwdin's method, and our own script averages over energy, so counts and shares are approximate.", "A shell's centre is the mean energy of the middle 80% of its filled states, over all its element's atoms, and its marks are the means around their 10% and 90% points. Its count includes its share of the bonds, so a formally empty shell has one too.", "What a shell has below the lowest energy that is counted, as in the 2s bands of N, O and F, is left out, so its count can be short.", "Energies are from the Fermi level, and states are counted down to −12 eV, or −17 for Rb 4p. A shell may have gaps between its marks, so its centre is a mean and needn't be a level. Weight in a distant band can pull a mark far out, and the centre too.", "Densities of states are of both spins, and are converged to about 5%, except beside narrow peaks and in dips. Those at the Fermi level are averaged over about 0.1 eV, so beside a steep edge they take in its tail.", "The empty d shell of Rb isn't projected on, though those of Ca, Sr and Ba are. So the other atoms' figures take in part of that weight, and can read up to about a fifth higher than they would beside one of those three.", "The rest of the states lies in shells that aren't named, such as most elements' outer s, or in no orbital, as between the atoms. Most metals' empty p shells aren't projected on, so their neighbours' counts and shares take in part of that weight.", "These states are calculated without spin–orbit coupling, which would split Rb 4p.", "The remaining notes are on the crystal's structure and ground state.", "r²SCAN+rVV10 can give a metal moments that are too large, or that the real one lacks, and can choose the wrong order."], "caution": "The crystal's structure or ground state is in some doubt; see the notes after the results.", "structure": {"cell": {"a": 12.068, "b": 8.359, "c": 9.013, "beta": 127.01}, "sites": [["Rb", "4i", 0.0113, 0, 0.7008], ["Rb", "4i", 0.4647, 0, 0.6753], ["Rb", "8j", 0.2237, 0.2226, 0.1737], ["O", "2a", 0, 0, 0], ["O", "4h", 0, 0.2617, 0.5], ["O", "4i", 0.2862, 0, -0.0002]], "relaxed_in": "r²SCAN+rVV10", "starting_structure": "a calculated one from the Alexandria database"}, "values": {"filled_shells": {"Rb 4p": {"electrons_per_atom": 6.0, "centre_eV": -10.75, "lower_mark_eV": -11.2, "upper_mark_eV": -10.4}, "O 2p": {"electrons_per_atom": 5.2, "centre_eV": -0.89, "lower_mark_eV": -2.0, "upper_mark_eV": -0.3}}, "states_at_the_fermi_level_per_eV_per_atom": 0.63, "mean_states_per_eV_per_atom_in_ranges_from_the_fermi_level": {"−1.5 to 0 eV": 1.22, "−0.3 to 0 eV": 0.6, "0 to 0.3 eV": 0.32, "0 to 1.5 eV": 0.1}, "shares_at_the_fermi_level_percent": {"O 2p": 92, "the rest": 8}, "states_at_the_fermi_level_per_eV_per_atom_of_its_element": {"O 2p": 1.49}}, "ground_state": {"method": "r²SCAN+rVV10", "program": "our DFT code", "energy_above_hull_meV_per_atom": 123, "magnetic_order": "antiferromagnetic", "kind_of_order_is_decided_in_this_method": false}, "notes_on_the_results": {"notes": ["Within 1.5 eV of the Fermi level the density of states, per eV and atom and averaged over about 0.1 eV, is highest (2.25) at −0.60 eV. It stays above half of that from −0.97 to −0.33 eV. Unaveraged, it is under 0.002, as in a gap or a very light band, from about +0.37 to +1.32 eV.", "The remaining notes are on the crystal's structure and ground state.", "The magnetic order is undecided, since the lowest states are too close to rank with confidence.", "In its magnetic order, a distortion strains the crystal by up to 0.2% and shifts atoms by up to 0.05 Å, which is averaged out in the structure that is given.", "The crystal's carriers and moments are those of holes in its anions' p bands. A functional without exact exchange spreads such holes too far, and so can a hybrid on the same symmetric structure. A real crystal would probably trap them, on single anions or in bonds between two, and not be a magnetic metal."]}, "run_times": {"this_property": ["Our DFT code, r²SCAN+rVV10 single point with density of states (26 atoms, 75 k-points, 540-point k-mesh for the density of states, spin-polarised): 5.3 min on 16 vCPUs (Intel Xeon)."]}}